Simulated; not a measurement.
{"formula": "Rb3Ac3UTe8", "space_group": "R-3m", "property": "electric field gradients and quadrupole couplings", "method": {"name": "r²SCAN+rVV10", "program": "dft", "known_error": "In our tests on 74 crystals, none a known magnet or with a U, 83 quadrupole couplings lay typically 10% from the measured ones, but small ones can be far off, and in four salts with nearly degenerate d orbitals Fe's Mössbauer splittings were mostly 1.6 to 3 times too large."}, "notes": ["The gradients are for atoms at rest. Vzz is the tensor's principal value of largest size. A coupling is the size of eQVzz/h, for the isotope's tabulated quadrupole moment Q (Stone, IAEA, INDC(NDS)-0833, 2021). A site's number counts its element's sites in the structure's order.", "Spin–orbit coupling is left out, which can move the gradients at and beside U and Te. In our tests it moved some heavy elements' by next to nothing, and Bi's in Bi₂Se₃ by over half.", "We haven't compared a gradient at Ac with measurement, so the known error doesn't cover it.", "The remaining notes are on the crystal's structure and ground state.", "A partly filled 5f shell has several states in r²SCAN, and a calculation can end in one that is up to 0.1 eV per atom above the lowest, with another gap and another ranking of the magnetic orders.", "The ground state's moments on uranium are the spins alone, without the orbital moments that spin–orbit coupling brings. The real moments on uranium, and their order, may be quite different, or they may vanish.", "Spin–orbit coupling, which is left out, splits the 5f bands of uranium, and may change the band gap markedly.", "With moments on an open 5f shell, the gap in r²SCAN+rVV10 was typically one to two thirds of HSE06's in our tests, both without spin–orbit coupling, which may narrow them.", "r²SCAN+rVV10 can choose the wrong magnetic order, or give one to a crystal that really has none."], "caution": "The crystal's structure or ground state is in some doubt; see the notes after the results.", "structure": {"cell": {"a": 9.525, "c": 25.578}, "sites": [["Rb", "9d", 0.5, 0, 0.5], ["Ac", "9e", 0.5, 0, 0], ["U", "3a", 0, 0, 0], ["Te", "6c", 0, 0, 0.2606], ["Te", "18h", 0.1562, 0.8438, 0.0681]], "relaxed_in": "r²SCAN+rVV10", "starting_structure": "a calculated one from the Alexandria database"}, "values": {"sites": {"Rb": {"Vzz_1e21_V_per_m2": -2.36, "asymmetry": 0.2, "Vzz_axis": "along c", "isotope": "87Rb", "quadrupole_coupling_size_MHz": 7.61, "highest_NQR_line_MHz": 3.83}, "Ac": {"Vzz_1e21_V_per_m2": 8.8, "asymmetry": 0.16}, "U": {"Vzz_1e21_V_per_m2": null}, "Te1": {"Vzz_1e21_V_per_m2": 2.55, "asymmetry": 0.0}, "Te2": {"Vzz_1e21_V_per_m2": 3.75, "asymmetry": 0.55}}}, "ground_state": {"method": "r²SCAN+rVV10", "program": "dft", "energy_above_hull_meV_per_atom": 47, "magnetic_order": "ferromagnetic", "kind_of_order_is_decided_in_this_method": false}, "notes_on_the_results": {"notes": ["In 10²¹ V/m², Vzz comes out as −10.9 (asymmetry 0.39) at U. That isn't given as a value, since the f shell may be partly filled, and this calculation can't be relied on for which of its orbitals are filled.", "The gradients are those of the magnetic state, whose order, uneven filling of the orbitals or slight distortion can give a site a gradient or an asymmetry that the structure's symmetry forbids. Where it makes a site's atoms differ, the largest is given. Vzz runs from −2.36 to −2.29 at Rb, from +7.40 to +8.80 at Ac, from −10.9 to −9.6 at U, from +2.29 to +2.55 at Te1 and from +1.65 to +3.75 at Te2. An NQR line leaves out the hyperfine field of that order, which would split it.", "The remaining notes are on the crystal's structure and ground state.", "The magnetic order is undecided, since the lowest states are too close to rank with confidence.", "A distortion to a lower symmetry shifts atoms by up to 0.03 Å, which is averaged out in the structure that is given."]}, "run_times": {"this_property": ["r²SCAN+rVV10 single point with electric field gradients, with its SCF unconverged, 2 runs (30 atoms, 36 k-points, spin-polarised): 19 to 38 min each on 16 vCPUs (Intel Xeon).", "r²SCAN+rVV10 single point with electric field gradients (30 atoms, 36 k-points, spin-polarised): 38 min on 32 vCPUs (Intel Xeon).", "Together these used 35 vCPU-hours."]}}